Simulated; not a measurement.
{"formula": "CaV2O6", "space_group": "C2/m", "property": "doping limits", "method": {"name": "r²SCAN supercells of the charged native defects, at one k-point, corrected for their size, and set against HSE06's band edges", "program": "VASP 6.6.1, with our DFT code for the band edges and the permittivity, and pydefect 0.10.1 for the correction", "known_error": "Where two crystals' limits differed by 0.75 eV or more, the one with the lower value had reached the higher measured carrier density in 26 of 26 p-type pairs, mostly against three oxides, and 36 of 47 n-type ones, and in wide gaps the limits can be too hopeful by 0.7 eV or more."}, "notes": ["The limits are from vacancies of Ca, V and O; interstitial Ca, V and O; the antisites O on Ca, O on V, Ca on O, V on O, V on Ca and Ca on V. Net charges are in brackets, with any spin. With its electrons paired, each is taken at its usual charges, or, if it has none, at growing charges of both signs, up to one that is too great for it, and beyond 4 only as far as its ions' full charges lead. Unpaired electrons are tried where one of those states has a level for them. A listed state needn't be the defect's stable one anywhere in the gap, and at a high charge may include carriers that the host traps beside it. The supercell has 54 atoms, and its images lie 9.5 Å apart. There, at one mean-value k-point, away from Γ, VASP relaxed 122 defect structures with PBEsol, and then, with r²SCAN, each defect's best at each charge that it held. A relaxation stops, often at its first step in the second functional, once it is predicted to gain under 4 meV more in the first or 8 meV in the second, and that gain is counted. One that runs out of steps may have up to 50 meV left. The size correction (after Kumagai and Oba) uses a static permittivity of 7.4 to 17.5 by axis.", "A limit is the Fermi level at which the first of these native defects costs nothing, and says nothing of whether a dopant dissolves or is shallow.", "Aligned by the mean electrostatic potential, HSE06's valence-band top lies 0.72 eV below r²SCAN's, and its conduction-band bottom 0.63 eV above r²SCAN's, whose gap is 3.16 eV with the supercell's settings. HSE06 can make a gap this wide too narrow, and both limits too hopeful. In our tests the limits were up to 0.7 eV too hopeful in main-group oxides and nitrides, and the gaps fell shortest in salts, while those of titanates and a tantalate were about right. The chemical potentials are bounded by the crystal's competing phases, calculated in our DFT code with r²SCAN at 0 K, and by O₂ at 1000 K and 1 bar, with free energies from CODATA and the NIST-JANAF tables. Any lower form of its own formula is ignored.", "The remaining notes are on the crystal's structure and ground state.", "A crystal with this formula and space group has been made, but this one began from another, predicted structure, and needn't have the same arrangement of atoms.", "In our tests on thirteen oxides of pentavalent V, the gap in r²SCAN was from 13% narrower than the measured one to 30% wider, and more often wider."], "caution": "Some of these results are doubtful; see the notes after them.", "values": {"host_band_gap_eV": 4.51, "p_type_limit_above_valence_band_eV": 1.99, "n_type_limit_below_conduction_band_eV": 0.38, "growth_for_these_limits": "the best for each doping", "are_only_lower_bounds": true}, "structure": {"cell": {"a": 10.111, "b": 3.636, "c": 7.131, "beta": 103.51}, "sites": [["Ca", "2a", 0, 0, 0], ["V", "4i", 0.2362, 0, 0.6712], ["O", "4i", 0.0901, 0, 0.7282], ["O", "4i", 0.246, 0, 0.3964], ["O", "4i", 0.36, 0, 0.874]], "relaxed_in": "r²SCAN", "starting_structure": "a calculated one from the Alexandria database"}, "ground_state": {"method": "r²SCAN", "program": "our DFT code", "energy_above_hull_meV_per_atom": 0, "magnetic_order": "none"}, "notes_on_the_results": {"notes": ["p-type limit: 1.99 eV, counted from the valence-band top into the gap. With the Fermi level there, interstitial Ca (2+) costs nothing. This is in the growth that favours p-type doping most, with chemical potentials, counted from the elements at 0 K, of −6.91 eV for Ca, −5.92 eV for V and −1.10 eV for O, in equilibrium with O₂ gas at 1000 K and 1 bar and solid V₂O₅ from our own calculations. The limit depends on how stable solid V₂O₅ really is, for which only a predicted structure was used.", "In that growth, with the Fermi level at the valence-band top, the formation energies, in the order in which the donors would pin it, are −3.98 eV for interstitial Ca (2+), −3.91 eV for V on Ca (2+, spin 1/2), −5.13 eV for V on Ca (3+), −5.80 eV for interstitial V (4+, spin 1/2), −7.05 eV for interstitial V (5+), −2.51 eV for the O vacancy (2+), −5.51 eV for V on O (5+, spin 1), −4.31 eV for Ca on O (4+), −4.04 eV for V on O (4+, spin 3/2), −0.79 eV for interstitial Ca (+, spin 1/2), −2.15 eV for V on O (3+, spin 2), −2.08 eV for Ca on O (3+, spin 1/2), −0.28 eV for the O vacancy (+, spin 1/2), 1.59 eV for Ca on O (2+, spin 1), 4.22 eV for O on V (3+, spin 1), 3.21 eV for O on Ca (2+), 4.97 eV for O on V (2+, spin 1/2), 3.68 eV for O on Ca (+, spin 1/2), 3.80 eV for V on O (+, spin 1), 4.73 eV for Ca on O (+, spin 3/2) and 5.73 eV for O on V (+, spin 1). For a lower form of O on Ca (2+), O on Ca (3+), O on V (4+), a lower form of Ca on O (2+, spin 1), a lower form of Ca on O (4+), a lower form of V on O (5+, spin 1), V on O (7+), V on O (2+) and V on O (6+) there is only a rough estimate from PBEsol, by which each would pin the Fermi level later. Interstitial Ca (2+) has 8 O at 2.37 to 2.74 Å.", "n-type limit: 0.38 eV, counted from the conduction-band bottom into the gap. With the Fermi level there, the Ca vacancy (2−) costs nothing. This is in the growth that favours n-type doping most, with chemical potentials, counted from the elements at 0 K, of −6.13 eV for Ca, −4.54 eV for V and −1.69 eV for O, in equilibrium with solid Ca₂V₂O₇ from the Materials Project and solid V₆O₁₃ from the Materials Project.", "In that growth, with the Fermi level at the conduction-band bottom, the formation energies, in the order in which the acceptors would pin it, are −0.76 eV for the Ca vacancy (2−), 0.77 eV for interstitial O (2−), 4.19 eV for O on V (5−), 1.77 eV for O on Ca (2−), 5.76 eV for O on Ca (4−), 5.30 eV for O on V (3−), 2.05 eV for interstitial O (−, spin 1/2), 5.30 eV for O on V (2−, spin 1/2), 3.82 eV for O on Ca (−, spin 1/2), 6.91 eV for V on O (−, spin 2) and 7.16 eV for O on V (−). Where a defect costs more at a greater charge, by these energies it never takes that charge with the Fermi level in the gap. For the V vacancy (5−), O on Ca (3−), O on V (4−) and Ca on V (3−) there is only a rough estimate from PBEsol, by which each would pin the Fermi level later. Around the Ca vacancy (2−), its 6 nearest O (at first 2.34 Å away) move by up to 0.2 Å outwards.", "O on Ca (4+) is left out, since it doesn't hold that charge here, and takes electrons from the valence band or from distant atoms. O on V (7−), O on V (6−), Ca on O (2−), Ca on O (−), V on O (3−) and V on O (2−) are left out, since each doesn't hold that charge here, and gives electrons to the conduction band or to distant atoms. Whether a defect holds a charge was tested only in PBEsol or r²SCAN, so a state that is left out might be held with the Fermi level between r²SCAN's band edge and HSE06's. The n-type limit lies beyond r²SCAN's own band edge, so such a state could pin the Fermi level sooner. One of the runs for V on O (+, spin 1) gave no usable energy, so a cheaper form may have been missed. A hole or an electron in a wide orbital that is made of a band's own states is taken to move with that band's edge from r²SCAN to HSE06. The formation energies above include that change, which is 1.26 eV for O on Ca (4−) and 0.63 eV for V on O (−, spin 2).", "A self-trapped electron in the perfect crystal, which isn't counted here, costs nothing with the Fermi level 0.58 eV below the conduction-band bottom, so by this method it pins the Fermi level there first."]}, "run_times": {"this_property": ["Our DFT code, r²SCAN single point (9 atoms, 100 k-points): 7 s on 4 vCPUs (AMD EPYC).", "Our DFT code, HSE06 single point with band energies (9 atoms, 50 k-points, bands at 4 k-points): 43 s on 16 vCPUs (AMD EPYC).", "Our DFT code, r²SCAN single point with band energies (9 atoms, 162 k-points, bands at 4 k-points): 7 s on 4 vCPUs (AMD EPYC).", "Our DFT code, r²SCAN DFPT Γ-point phonons, permittivity and Born charges with their ground state (9 atoms, 100 k-points, further k-points of its own for the field's response): 17 s on 16 vCPUs (AMD EPYC).", "pydefect, finite-size charge corrections, 168 runs: 2 to 4 s each on 4 vCPUs, summing to 6.3 min.", "Its runs, timed or not, include those on the perfect crystal, and any on an element, but not those behind its hull of competing phases."]}}